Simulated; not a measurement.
{"formula": "ZrBe13", "space_group": "Fm-3c", "property": "plasma frequency and Fermi velocity", "method": {"name": "r²SCAN", "program": "The DFT code and BoltzTraP2 26.3.1", "known_error": "In our tests on 28 metals, its plasma frequencies missed the measured ones by 13% in the median and were mostly too high, most of all in the magnets Fe and FeSn, at 1.7 and 2.6 times the measured."}, "notes": ["BoltzTraP2 interpolated the bands from 84 irreducible k-points. The sums over the Fermi surface are at 300 K, without spin–orbit coupling. The plasma frequency is Drude's, unscreened. All electrons are taken to have one mean free path λ, which isn't calculated. Correlations that make electrons heavier are left out."], "structure": {"cell": {"a": 9.993}, "sites": [["Zr", "8a", 0.25, 0.25, 0.25], ["Be", "8b", 0, 0, 0], ["Be", "96i", 0, 0.1155, 0.1774]], "relaxed_in": "r²SCAN", "starting_structure": "a calculated one from the Materials Project"}, "values": {"plasma_frequency_eV": 4.3, "rms_fermi_velocity_1e5_m_per_s": 5.93, "resistivity_times_mean_free_path_1e-16_ohm_m2": 17.2}, "ground_state": {"method": "r²SCAN", "program": "dft", "energy_above_hull_meV_per_atom": 0, "magnetic_order": "none"}, "notes_on_the_results": {"notes": ["On their own k-mesh, these sums have 0.18 states per eV and atom at the Fermi level."]}, "run_times": {"this_property": ["r²SCAN single point with band energies, 5 runs (28 atoms, 6×6×6 k-mesh): from 7 s (bands at 20 k-points) to 18 s (bands at 320 k-points) on 16 vCPUs (AMD EPYC), summing to 54 s.", "BoltzTraP2, band interpolation and Boltzmann transport, 3 runs (28 atoms, 6 bands): from 7 s (20 irreducible k-points) to 9 s (84 irreducible k-points) on 4 vCPUs (AMD EPYC), summing to 24 s.", "Together these used 16 vCPU-minutes."]}}